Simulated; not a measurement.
{"material": "amorphous Al₀.₇Ti₀.₃O₁.₄₁N₀.₁₆ on GaN", "family": "amorphous insulators on GaN and silicon carbide", "design": {"channel": "GaN", "host": "Al", "guest": "Ti", "share": 0.3, "nitrogen": 0.1}, "what": "one cell of amorphous Al₀.₇Ti₀.₃O₁.₄₁N₀.₁₆", "formula": "Al33Ti14N7O67", "method": "Quenched from the melt with the learned potential PET-MAD, which also gave the vibrations, and relaxed with its cell in r²SCAN (our DFT code). The gap with vibrations is from one snapshot, so its difference from the gap at rest is noisy. A gap is at Γ. It passes over one filled level for every 20 anions, and up to as many empty ones that are spread over fewer than ten atoms. The optical permittivity is from r²SCAN in VASP.", "check_against_measurements": {"summary": "Barriers for holes were compared with 18 photoemission values from three groups, mostly of simple oxides on GaN. A change of insulator within one group's values was 0.63 eV off, against 1.03 eV for predicting no change, but among the metal oxides alone it was hardly better than predicting no change. Barriers for electrons failed the same check (1.6 eV off, no better than no change), and oxynitrides, the interface's own dipole and the other properties are unchecked.", "properties": {"barrier for holes": {"bar": "missed, with an error in a change of 0.63 eV, where 0.5 was allowed and predicting no change gives 1.03", "least_change_taken_as_resolved": "0.65 eV"}}, "failed": {"barrier for electrons": "an error in a change of 1.63 eV, against a bar of 0.50 and 1.60 for predicting no change"}}, "known_limit": "Against 12 measured cases on GaN and SiC, ten of this method's conduction edges were within about 0.8 eV, as often high as low. MgO's was about 3 eV too low, and that of an oxide of Al and Ti 1.5 eV too high. So a change in the barrier for electrons between insulators was no better than predicting none.", "caveats": ["By our own rule, a cell is partly crystallised if its cations' strongest Bragg peak is over half a perfect crystal's. Glassy ones have 0.15 to 0.4 of it, and some lie between.", "The hybrid's gaps of these glasses can miss those of real films by about 2 eV either way. Silica's is 9.9 eV against a measured 8.9 (Afanas'ev and Stesmans, 2000), and MgO's barriers on GaN are 2.3 eV for holes and 0.1 for electrons, against a measured 1.2 and 2.8 (Supardan and colleagues, 2019)."], "quench_ps": 14.7, "partly_crystallised": false, "density_g_cm3": 3.228, "optical_permittivity_zz": 3.464, "gap_ev": {"r2scan": 3.032, "hse06": 4.231, "dielectric_dependent_pbe0": 5.369, "dielectric_dependent_pbe0_with_vibrations": 5.117}, "cations": {"Al": {"anions_around": 4.606, "median_bond_angstrom": 1.821}, "Ti": {"anions_around": 5.286, "median_bond_angstrom": 1.939}}, "largest_force_left_ev_angstrom": 0.026, "structure_from_learned_potential": {"lattice_angstrom": [[11.259, 0.0, 0.0], [0.0, 11.259, 0.0], [0.0, 0.0, 11.259]], "sites_fractional": [["O", 0.8095, 0.4112, 0.9078], ["O", 0.0034, 0.7453, 0.9195], ["N", 0.8919, 0.1353, 0.8825], ["O", 0.4089, 0.4074, 0.7584], ["N", 0.0977, 0.1093, 0.0737], ["O", 0.9161, 0.4329, 0.2689], ["O", 0.9066, 0.2756, 0.0663], ["Ti", 0.1894, 0.2199, 0.9969], ["O", 0.1991, 0.8611, 0.0686], ["O", 0.6713, 0.3034, 0.7467], ["O", 0.5389, 0.5235, 0.3538], ["N", 0.5802, 0.8077, 0.4113], ["O", 0.8919, 0.315, 0.7336], ["O", 0.5988, 0.9542, 0.6062], ["Al", 0.6185, 0.7995, 0.5734], ["O", 0.0478, 0.352, 0.4971], ["Al", 0.8214, 0.9634, 0.5695], ["Al", 0.5199, 0.2979, 0.778], ["Ti", 0.3379, 0.4306, 0.6047], ["Ti", 0.9951, 0.8058, 0.776], ["O", 0.5077, 0.3844, 0.5491], ["Ti", 0.9403, 0.8105, 0.2635], ["Ti", 0.4788, 0.2263, 0.5182], ["Al", 0.8249, 0.3285, 0.1865], ["Al", 0.939, 0.1227, 0.0476], ["Ti", 0.0791, 0.9292, 0.4464], ["Al", 0.7753, 0.1849, 0.7652], ["O", 0.0479, 0.9367, 0.2688], ["O", 0.421, 0.6251, 0.7746], ["Al", 0.9628, 0.2563, 0.602], ["Al", 0.598, 0.4042, 0.2663], ["Al", 0.1656, 0.9834, 0.1546], ["O", 0.4757, 0.3104, 0.225], ["O", 0.4293, 0.9686, 0.4264], ["Ti", 0.6487, 0.5077, 0.496], ["Ti", 0.5954, 0.9731, 0.3927], ["Al", 0.3741, 0.5167, 0.8821], ["O", 0.8421, 0.0008, 0.0707], ["O", 0.2865, 0.0354, 0.6578], ["N", 0.4342, 0.761, 0.0167], ["Ti", 0.1738, 0.3883, 0.3821], ["O", 0.9727, 0.678, 0.1755], ["Al", 0.5516, 0.0338, 0.7298], ["N", 0.5126, 0.506, 0.9848], ["O", 0.0644, 0.1648, 0.677], ["Al", 0.759, 0.1778, 0.3996], ["O", 0.5948, 0.6412, 0.5962], ["O", 0.8454, 0.1005, 0.6509], ["O", 0.1382, 0.5166, 0.2986], ["Al", 0.5734, 0.6396, 0.7508], ["Al", 0.3465, 0.2044, 0.2441], ["O", 0.059, 0.5085, 0.79], ["Al", 0.2418, 0.984, 0.7951], ["Al", 0.9723, 0.0523, 0.7535], ["O", 0.6103, 0.6617, 0.1769], ["O", 0.3877, 0.7762, 0.5896], ["O", 0.8681, 0.916, 0.7966], ["O", 0.3505, 0.1923, 0.0818], ["Al", 0.3961, 0.8115, 0.4348], ["O", 0.2271, 0.8792, 0.4374], ["O", 0.7617, 0.6271, 0.4108], ["Al", 0.7167, 0.9365, 0.1437], ["Al", 0.0636, 0.5898, 0.6592], ["O", 0.6779, 0.0694, 0.816], ["O", 0.607, 0.9941, 0.2348], ["O", 0.3176, 0.4579, 0.4315], ["O", 0.3682, 0.1811, 0.4053], ["Al", 0.1988, 0.147, 0.6029], ["Al", 0.7841, 0.9911, 0.9102], ["O", 0.0884, 0.9562, 0.7998], ["O", 0.2779, 0.0499, 0.2454], ["O", 0.7784, 0.824, 0.24], ["O", 0.4666, 0.0038, 0.8688], ["O", 0.3572, 0.703, 0.3386], ["Ti", 0.5264, 0.8516, 0.9227], ["O", 0.0356, 0.5181, 0.0428], ["O", 0.5898, 0.7906, 0.7856], ["Al", 0.1371, 0.4786, 0.922], ["O", 0.2666, 0.1166, 0.8859], ["Al", 0.9264, 0.3042, 0.9054], ["O", 0.2445, 0.6156, 0.9193], ["O", 0.71, 0.3877, 0.3785], ["Ti", 0.2975, 0.7169, 0.7022], ["O", 0.672, 0.5391, 0.808], ["O", 0.2365, 0.5521, 0.6366], ["O", 0.3868, 0.5253, 0.1719], ["Ti", 0.6955, 0.505, 0.9859], ["O", 0.0821, 0.3163, 0.9167], ["Al", 0.8709, 0.6879, 0.5268], ["O", 0.2738, 0.2867, 0.5893], ["O", 0.9636, 0.7807, 0.4154], ["Al", 0.0232, 0.5257, 0.2006], ["O", 0.5002, 0.2556, 0.926], ["Al", 0.6674, 0.7127, 0.3087], ["O", 0.2971, 0.8378, 0.8284], ["O", 0.983, 0.9415, 0.5783], ["N", 0.283, 0.3989, 0.9771], ["O", 0.9799, 0.5637, 0.513], ["O", 0.6043, 0.1678, 0.4447], ["O", 0.8578, 0.2614, 0.4869], ["O", 0.1513, 0.0868, 0.4619], ["O", 0.6946, 0.4103, 0.1364], ["Al", 0.3858, 0.5567, 0.3258], ["Al", 0.2738, 0.7662, 0.9742], ["Al", 0.9436, 0.6455, 0.0168], ["Al", 0.7716, 0.4294, 0.7456], ["O", 0.7689, 0.0192, 0.4316], ["Al", 0.2916, 0.0338, 0.4], ["O", 0.7882, 0.1964, 0.2524], ["N", 0.7798, 0.4705, 0.584], ["Ti", 0.4188, 0.3802, 0.0645], ["O", 0.9249, 0.6873, 0.6818], ["O", 0.2149, 0.2924, 0.2642], ["O", 0.7758, 0.8123, 0.5676], ["Ti", 0.884, 0.4324, 0.4504], ["Al", 0.4119, 0.1317, 0.9477], ["O", 0.134, 0.7392, 0.6833], ["O", 0.6668, 0.9041, 0.9958], ["Al", 0.4829, 0.6304, 0.0997], ["O", 0.7911, 0.6268, 0.0115], ["O", 0.4912, 0.172, 0.6798]]}, "structure_after_r2scan": {"lattice_angstrom": [[11.243, -0.242, 0.237], [-0.242, 11.232, -0.184], [0.237, -0.184, 11.137]], "sites_fractional": [["O", 0.8161, 0.415, 0.9047], ["O", 0.9991, 0.7463, 0.9212], ["N", 0.8827, 0.1382, 0.8896], ["O", 0.4247, 0.4168, 0.7506], ["N", 0.0738, 0.1132, 0.0902], ["O", 0.9237, 0.4384, 0.2772], ["O", 0.8988, 0.2906, 0.0736], ["Ti", 0.1716, 0.2155, 0.0079], ["O", 0.1864, 0.8656, 0.0707], ["O", 0.6751, 0.3043, 0.747], ["O", 0.5589, 0.5461, 0.3341], ["N", 0.5781, 0.8011, 0.4253], ["O", 0.8943, 0.3141, 0.7283], ["O", 0.6202, 0.9612, 0.607], ["Al", 0.614, 0.7952, 0.5891], ["O", 0.0552, 0.3495, 0.5001], ["Al", 0.8097, 0.9595, 0.5752], ["Al", 0.5225, 0.3023, 0.773], ["Ti", 0.3481, 0.433, 0.601], ["Ti", 0.985, 0.8068, 0.7795], ["O", 0.517, 0.3779, 0.5287], ["Ti", 0.938, 0.8081, 0.2738], ["Ti", 0.4909, 0.2174, 0.5068], ["Al", 0.8151, 0.3391, 0.2026], ["Al", 0.9038, 0.1302, 0.0942], ["Ti", 0.0805, 0.927, 0.4558], ["Al", 0.7761, 0.1878, 0.7717], ["O", 0.0445, 0.9401, 0.2815], ["O", 0.4229, 0.6327, 0.7768], ["Al", 0.9593, 0.2401, 0.5993], ["Al", 0.5936, 0.4069, 0.2564], ["Al", 0.1528, 0.989, 0.1598], ["O", 0.4677, 0.3181, 0.2192], ["O", 0.4343, 0.9728, 0.4326], ["Ti", 0.6602, 0.502, 0.4888], ["Ti", 0.6032, 0.9629, 0.3944], ["Al", 0.3755, 0.525, 0.8822], ["O", 0.8193, 0.9881, 0.0746], ["O", 0.2842, 0.039, 0.658], ["N", 0.4249, 0.767, 0.0094], ["Ti", 0.1795, 0.396, 0.3825], ["O", 0.9805, 0.6785, 0.1802], ["Al", 0.5554, 0.0427, 0.7272], ["N", 0.5184, 0.5194, 0.9782], ["O", 0.0632, 0.1641, 0.6793], ["Al", 0.7747, 0.1602, 0.3889], ["O", 0.5914, 0.6223, 0.5907], ["O", 0.8457, 0.1026, 0.6503], ["O", 0.1496, 0.5195, 0.2949], ["Al", 0.5775, 0.6285, 0.7485], ["Al", 0.3415, 0.2063, 0.2422], ["O", 0.0556, 0.5069, 0.7906], ["Al", 0.2351, 0.9826, 0.7939], ["Al", 0.9673, 0.0513, 0.7583], ["O", 0.6043, 0.7214, 0.1683], ["O", 0.391, 0.7809, 0.5989], ["O", 0.86, 0.915, 0.8002], ["O", 0.3376, 0.1998, 0.0792], ["Al", 0.396, 0.8158, 0.4442], ["O", 0.2295, 0.8779, 0.4399], ["O", 0.7655, 0.6231, 0.4084], ["Al", 0.6933, 0.8802, 0.1366], ["Al", 0.0624, 0.5897, 0.6624], ["O", 0.673, 0.073, 0.8225], ["O", 0.6108, 0.9728, 0.2369], ["O", 0.3302, 0.46, 0.4272], ["O", 0.3742, 0.1819, 0.3995], ["Al", 0.2005, 0.1488, 0.6064], ["Al", 0.7757, 0.9958, 0.9176], ["O", 0.0811, 0.956, 0.8006], ["O", 0.2767, 0.0494, 0.2425], ["O", 0.782, 0.8107, 0.2497], ["O", 0.4583, 0.0094, 0.8615], ["O", 0.3595, 0.7063, 0.3432], ["Ti", 0.5122, 0.8533, 0.9035], ["O", 0.0363, 0.5188, 0.0435], ["O", 0.5914, 0.7869, 0.7618], ["Al", 0.1355, 0.4771, 0.9177], ["O", 0.2531, 0.1123, 0.8925], ["Al", 0.9252, 0.3013, 0.9151], ["O", 0.2398, 0.619, 0.9144], ["O", 0.7101, 0.3722, 0.3501], ["Ti", 0.2949, 0.7129, 0.7075], ["O", 0.6858, 0.543, 0.8022], ["O", 0.2422, 0.549, 0.638], ["O", 0.3964, 0.5352, 0.1699], ["Ti", 0.6989, 0.5061, 0.9792], ["O", 0.0827, 0.3147, 0.9191], ["Al", 0.8708, 0.6843, 0.5293], ["O", 0.2779, 0.2903, 0.5935], ["O", 0.9691, 0.7749, 0.4233], ["Al", 0.0331, 0.5314, 0.2029], ["O", 0.4909, 0.263, 0.921], ["Al", 0.6565, 0.6997, 0.3167], ["O", 0.2923, 0.8421, 0.831], ["O", 0.9775, 0.9414, 0.5865], ["N", 0.284, 0.409, 0.9749], ["O", 0.9923, 0.5617, 0.5124], ["O", 0.618, 0.1574, 0.4328], ["O", 0.866, 0.2549, 0.4763], ["O", 0.1569, 0.0852, 0.4643], ["O", 0.6934, 0.4132, 0.1284], ["Al", 0.3955, 0.5644, 0.3247], ["Al", 0.2639, 0.7709, 0.9754], ["Al", 0.9461, 0.6434, 0.022], ["Al", 0.7831, 0.4291, 0.7414], ["O", 0.7811, 0.0079, 0.4274], ["Al", 0.297, 0.0297, 0.3972], ["O", 0.8199, 0.1823, 0.2399], ["N", 0.7849, 0.4654, 0.5753], ["Ti", 0.4144, 0.3876, 0.0581], ["O", 0.9209, 0.6799, 0.684], ["O", 0.2118, 0.2911, 0.2671], ["O", 0.7737, 0.8034, 0.5726], ["Ti", 0.9066, 0.4266, 0.4531], ["Al", 0.3995, 0.1365, 0.9428], ["O", 0.1335, 0.7379, 0.6858], ["O", 0.6503, 0.8909, 0.9813], ["Al", 0.4857, 0.6484, 0.0936], ["O", 0.7915, 0.6297, 0.0238], ["O", 0.4954, 0.1741, 0.6729]]}, "run_times": ["r²SCAN and HSE06 on the channel's crystal in our DFT code (4 atoms): 11 s on 16 vCPUs (Intel Xeon).", "melt, quench and vibrations of the glass with PET-MAD, 6 runs (121 atoms): 2,040 to 2,513 s each on 4 vCPUs (AMD EPYC).", "r²SCAN relaxation of the glass in our DFT code, 6 runs (121 atoms): 172 to 491 s each on 16 vCPUs (AMD EPYC, Intel Xeon).", "levels of the glass in our DFT code, once with HSE06 and twice with dielectric-dependent PBE0, 6 runs (121 atoms): 249 to 931 s each on 16 vCPUs (AMD EPYC, Intel Xeon).", "melt and quench of the insulator on the channel with PET-MAD, 10 runs (305 atoms): 1,387 to 2,086 s each on 16 vCPUs (AMD EPYC, Intel Xeon).", "r²SCAN relaxation of the stack in our DFT code, 10 runs (395 atoms): 350 to 659 s each on 16 vCPUs (AMD EPYC, Intel Xeon)."]}